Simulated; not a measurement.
{"property": "hyperfine couplings of a paramagnetic defect, as ESR and ENDOR would see them", "host": "α-Al₂O₃", "formula": "Al2O3", "defect": "Ru on a site of Al", "symbol": "Ru_Al", "charge": 1, "spin_S": "1", "method": "Every coupling is calculated by DFT, and not measured, in the plane-wave PAW program VASP 6.6.1 (a patched build), with the tensors as in Szász, Hornos, Marsman and Gali (Phys. Rev. B 88, 075202). Each is under its method's name: the screened hybrid HSE06; DD-PBE0, an unscreened hybrid with a share of 1/ε∞ = 0.322 of exact exchange (with ε∞ from r²SCAN in our DFT code); the meta-GGA r²SCAN; or the GGA PBEsol. With less exact exchange a trapped carrier tends to spread further. The cell has 190 sites, on r²SCAN's lattice from our DFT code, with the Γ point alone, a cutoff of 400 eV and the PAW files Al_GW, O and Ru_sv_GW. The starting structure and the spin came from an earlier search over sites, shapes and spins, in r²SCAN and HSE06 in our DFT code. HSE06 relaxed it at that spin, aiming at forces under 0.05 eV/Å. Each method was then made self-consistent at that one structure and spin, from HSE06's orbitals. The contact term includes VASP's perturbative term for the core's polarisation at O and Ru, which VASP finds with a GGA's potential in every method. It leaves out the frozen core's polarisation at Al. No zero-field splitting is given, since this method can't give one for spins on heavier atoms or on separate anions. The calculation is scalar-relativistic, with no spin–orbit coupling, and so has no g shift and no orbital term. It has no vibrations either. Nuclear spins, moments and abundances are from EasySpin's table, after Stone (IAEA INDC(NDS)-0658 and 0650).", "lab_check": "For transition-metal guests' own nuclei, the method missed its check against 28 measured couplings: HSE06's median error in a coupling's size was 39%, with 8 within 30%. DD-PBE0's was 39%, r²SCAN's 51% and PBEsol's 48%. Even the 16 d³ and d⁵ ions of V to Fe, which have little orbital moment, were all too small in size in HSE06, by 30 to 57%. The 5 d⁷ and d⁸ ions of Co, Ni and Cu, whose orbital term is left out, were all too large, by 15 to 216%. For nuclei other than transition-metal guests' own, the method passed its check against 73 measured couplings of 45 centres: HSE06's median error in a coupling's size was 7%, with 65 within 30%. DD-PBE0's was 7%, r²SCAN's 10% and PBEsol's 19%. HSE06's median error in 16 measured quadrupole couplings' sizes was 8%, and 58 of 71 centres had the point group of their source's model. Signs weren't checked, and many of the measured values were read from abstracts or from others' tables. Another 8 measured centres have no finished calculation.", "known_error": "In tests in HSE06 on a few centres, the largest coupling of the atom with the most spin changed by up to 7% in a cell twice as large (5 centres, in SiC, AlN, Si₃N₄ and HfO₂), by up to 3% with a higher cutoff and finer grids (9 centres), and by under 1% when relaxed further (10). In the first two of those tests, weaker couplings changed by up to 11% and 6%. All of those were at the Γ point. For five more centres in smaller cells of InGaZnO₄, In₂O₃ and ZnO, three of them at a mean-value point, the higher cutoff and finer grids changed none by over 4%. In narrower gaps the spin reaches further, and the errors are larger: for Se⁺ in Si, in PBEsol, 512 sites on a mesh changed the nearest Si's coupling by about 20%, and a weaker one by over a factor of two. Each PAW file was tested on a few small radicals or free ions, against all-electron X2C in PySCF in the same functional, with the coupling's operator by our own code. Each isotope below has VASP's error in a for the worst test with s-like spin, and for the worst with pure p or d spin, whose a comes from polarisation alone, where there was such a test. Those errors are percentages of the all-electron HSE06 value, and a positive one lies on the side away from zero. With p or d spin, much of r²SCAN's and PBEsol's difference from HSE06 in a is this error in the core's treatment, so b and the atoms' spins compare the functionals more fairly. The field gradients weren't tested in that way. Quadrupole couplings of B, Zn, Ga, Ge and In may be somewhat off. Searching 47 defects again, with three times the random moves, found a state that was over 0.1 eV lower at 5 of their 154 stable charges (3%), all in oxides.", "definitions": "Couplings are for H = S·A·I, with the state's whole spin S, and include the sign of the isotope's magnetic moment. The isotropic part a is the contact term. The axial part b is half of the dipolar principal value of largest size, so an axial tensor has a + 2b along its axis and a − b across it. At g = 2, 28.0 MHz splits a line by 1 mT. Vzz is the electric field gradient's principal value of largest size, and η is |Vxx − Vyy|/|Vzz|. In the methods other than HSE06, b and Vzz are from the principal values whose axes lie nearest to HSE06's. An atom's spin is the net spin, in electrons, of all the space that is nearer to it than to any other atom, so a vacancy's is shared among its neighbours. The parts by angular momentum are those within its PAW sphere, which misses much of a diffuse orbital and can take in some of a neighbour's. Places are in Å from the defect's middle. They and the axes are in the Cartesian frame of the primitive cell below. A small v is a vacancy.", "notes": ["Spin lies in the d shell of Ru. Except in high-spin d⁵ and octahedral d³, the missing orbital term can change its couplings by up to a factor of three, or even their sign.", "The quadrupole coupling of Al may be somewhat too small, through its PAW file.", "The quadrupole coupling of Ru may be somewhat off, through its PAW file."], "structure_in_HSE06": {"in_words": "One Ru lies on a 6-fold site of Al, with 6 O at 1.93 to 1.99 Å.", "atoms_as_element_x_y_z_spin": ["Ru 0.00 0.00 0.00 1.56", "O -0.94 -1.42 0.92 0.10", "O -0.76 1.53 0.93 0.08", "O 1.73 -0.09 0.92 0.06", "O 0.78 -1.27 -1.30 0.06", "O 0.73 1.31 -1.31 0.04", "O -1.50 -0.02 -1.31 0.03"]}, "spin_on_all_atoms_by_element": {"HSE06": {"Al": 0.03, "O": 0.41, "Ru": 1.56}, "DD-PBE0": {"Al": 0.02, "O": 0.38, "Ru": 1.6}, "r²SCAN": {"Al": 0.03, "O": 0.47, "Ru": 1.5}, "PBEsol": {"Al": 0.04, "O": 0.55, "Ru": 1.41}}, "isotopes": {"¹⁰¹Ru": {"I": "5/2", "γ/2π_MHz/T": -2.195, "Q_barn": 0.46, "natural_abundance_percent": 17.06, "tests_on_radicals": {"with pure d spin": {"all_electron_a_in_HSE06_MHz": 149, "VASP's_error_percent": {"HSE06": 1, "r²SCAN": 4, "PBEsol": 0}}}}, "¹⁷O": {"I": "5/2", "γ/2π_MHz/T": -5.774, "Q_barn": -0.0256, "natural_abundance_percent": 0.038, "tests_on_radicals": {"with s-like spin": {"all_electron_a_in_HSE06_MHz": -275, "VASP's_error_percent": {"HSE06": 3, "r²SCAN": 15, "PBEsol": 6}}, "with pure p spin": {"all_electron_a_in_HSE06_MHz": -58.8, "VASP's_error_percent": {"HSE06": 5, "r²SCAN": 69, "PBEsol": 19}}, "VASP's_error_in_b_in_HSE06_percent": 2}}, "²⁷Al": {"I": "5/2", "γ/2π_MHz/T": 11.103, "Q_barn": 0.1466, "natural_abundance_percent": 100.0, "tests_on_radicals": {"with s-like spin": {"all_electron_a_in_HSE06_MHz": 640, "VASP's_error_percent": {"HSE06": -1, "r²SCAN": -5, "PBEsol": 0}}, "with pure p spin": {"all_electron_a_in_HSE06_MHz": -118, "VASP's_error_percent": {"HSE06": 4, "r²SCAN": 11, "PBEsol": -4}}, "VASP's_error_in_b_in_HSE06_percent": 0}}}, "about_the_shells": "No symmetry was imposed on the runs. The approximate point group has those of the crystal's operations that keep the nearby atoms within 0.07 Å (0.2 Å in a flexible network, if its bonds match), and the main spins and their couplings within 15%, in HSE06 or on a mesh if one was run. Spins and tensors are averaged over it, since the supercell and its k-point often have less symmetry than the defect. Where they split like nuclei by more than that, the group found is too low. A shell is the nuclei of one element that lie about as far from the defect's middle and whose principal values match within about 5% of the largest, by symmetry or by chance. Its values are their mean, and its place, neighbours and axis are those of one of them. Only the defect's own atoms, those with the most spin and the most strongly coupled are given, and none that lies nearly as close to the defect's image in the next cell. The values are for one frozen structure, whose spin can be gathered on fewer atoms than ESR finds. A real centre that hops or tunnels between like distortions shows their average, and one on another of the host's sites may differ.", "approximate_point_group": "C1", "shells": [{"nucleus": "¹⁰¹Ru", "count": 1, "role": "the defect's own and the one with the most spin in HSE06", "place_Å": "0.00 0.00 0.00", "neighbours": "6 O at 1.93 to 1.99 Å", "spin_on_each_atom": {"HSE06": 1.565, "DD-PBE0": 1.598, "r²SCAN": 1.502, "PBEsol": 1.408}, "spin_in_its_sphere_in_HSE06": {"s": 0.007, "p": 0.008, "d": 1.523, "f": 0.001}, "isotropic_a_MHz": {"HSE06": 74.6, "DD-PBE0": 83.5, "r²SCAN": 77.2, "PBEsol": 48.5}, "core's_part_of_a_in_HSE06_MHz": 21.6, "axial_b_MHz": {"HSE06": -19.9, "DD-PBE0": -20.3, "r²SCAN": -17.9, "PBEsol": -18.3}, "principal_values_in_HSE06_MHz": [95.3, 93.6, 34.8], "axis_of_b_in_HSE06": "-0.58 -0.01 0.82", "quadrupole_coupling_eQVzz/h_MHz": {"HSE06": 244, "DD-PBE0": 249, "r²SCAN": 233, "PBEsol": 224}, "η_in_HSE06": 0.11}, {"nucleus": "¹⁷O", "count": 1, "place_Å": "1.73 -0.09 0.92", "from_the_nearest_atom_with_the_most_spin_Å": 1.96, "neighbours": "3 Al at 1.85 to 2.00 Å and 1 Ru at 1.96 Å", "spin_on_each_atom": {"HSE06": 0.065, "DD-PBE0": 0.06, "r²SCAN": 0.072, "PBEsol": 0.085}, "spin_in_its_sphere_in_HSE06": {"s": 0.001, "p": 0.044}, "isotropic_a_MHz": {"HSE06": -3.65, "DD-PBE0": -3.79, "r²SCAN": -6.39, "PBEsol": -2.46}, "core's_part_of_a_in_HSE06_MHz": 3.84, "axial_b_MHz": {"HSE06": -6.37, "DD-PBE0": -6.13, "r²SCAN": -6.69, "PBEsol": -7.15}, "principal_values_in_HSE06_MHz": [-16.4, 3.32, 2.12], "axis_of_b_in_HSE06": "-0.21 -0.08 0.97", "quadrupole_coupling_eQVzz/h_MHz": {"HSE06": -3.74, "DD-PBE0": -3.79, "r²SCAN": -3.58, "PBEsol": -3.39}, "η_in_HSE06": 0.55}, {"nucleus": "¹⁷O", "count": 1, "place_Å": "-0.94 -1.42 0.92", "from_the_nearest_atom_with_the_most_spin_Å": 1.93, "neighbours": "3 Al at 1.87 to 2.01 Å and 1 Ru at 1.93 Å", "spin_on_each_atom": {"HSE06": 0.098, "DD-PBE0": 0.092, "r²SCAN": 0.109, "PBEsol": 0.123}, "spin_in_its_sphere_in_HSE06": {"s": 0.001, "p": 0.066}, "isotropic_a_MHz": {"HSE06": -3.21, "DD-PBE0": -3.5, "r²SCAN": -7.37, "PBEsol": -1.62}, "core's_part_of_a_in_HSE06_MHz": 5.81, "axial_b_MHz": {"HSE06": -5.31, "DD-PBE0": -5.09, "r²SCAN": -5.46, "PBEsol": -5.93}, "principal_values_in_HSE06_MHz": [-13.8, 6.18, -1.98], "axis_of_b_in_HSE06": "-0.36 0.57 0.74", "quadrupole_coupling_eQVzz/h_MHz": {"HSE06": -3.49, "DD-PBE0": -3.57, "r²SCAN": -3.3, "PBEsol": -3.05}, "η_in_HSE06": 0.59}, {"nucleus": "¹⁷O", "count": 1, "place_Å": "-0.76 1.53 0.93", "from_the_nearest_atom_with_the_most_spin_Å": 1.95, "neighbours": "3 Al at 1.86 to 2.02 Å and 1 Ru at 1.95 Å", "spin_on_each_atom": {"HSE06": 0.08, "DD-PBE0": 0.075, "r²SCAN": 0.091, "PBEsol": 0.102}, "spin_in_its_sphere_in_HSE06": {"s": 0.001, "p": 0.052}, "isotropic_a_MHz": {"HSE06": -2.72, "DD-PBE0": -2.88, "r²SCAN": -6.48, "PBEsol": -1.36}, "core's_part_of_a_in_HSE06_MHz": 4.6, "axial_b_MHz": {"HSE06": 4.04, "DD-PBE0": 3.95, "r²SCAN": 3.96, "PBEsol": 4.32}, "principal_values_in_HSE06_MHz": [-10.7, 5.36, -2.82], "quadrupole_coupling_eQVzz/h_MHz": {"HSE06": 3.82, "DD-PBE0": 3.86, "r²SCAN": 3.63, "PBEsol": 3.49}, "η_in_HSE06": 0.93}, {"nucleus": "¹⁷O", "count": 1, "place_Å": "0.78 -1.27 -1.30", "from_the_nearest_atom_with_the_most_spin_Å": 1.98, "neighbours": "3 Al at 1.89 to 2.06 Å and 1 Ru at 1.98 Å", "spin_on_each_atom": {"HSE06": 0.055, "DD-PBE0": 0.052, "r²SCAN": 0.062, "PBEsol": 0.068}, "spin_in_its_sphere_in_HSE06": {"s": 0.001, "p": 0.033}, "isotropic_a_MHz": {"HSE06": -2.69, "DD-PBE0": -2.77, "r²SCAN": -5.07, "PBEsol": -1.95}, "core's_part_of_a_in_HSE06_MHz": 2.91, "axial_b_MHz": {"HSE06": -3.72, "DD-PBE0": -3.62, "r²SCAN": -3.79, "PBEsol": -4.06}, "principal_values_in_HSE06_MHz": [-10.1, 3.27, -1.21], "axis_of_b_in_HSE06": "0.15 0.95 -0.27", "quadrupole_coupling_eQVzz/h_MHz": {"HSE06": -3.17, "DD-PBE0": -3.21, "r²SCAN": -3.04, "PBEsol": -2.88}, "η_in_HSE06": 0.84}, {"nucleus": "¹⁷O", "count": 1, "place_Å": "-1.50 -0.02 -1.31", "from_the_nearest_atom_with_the_most_spin_Å": 1.99, "neighbours": "3 Al at 1.88 to 2.05 Å and 1 Ru at 1.99 Å", "spin_on_each_atom": {"HSE06": 0.032, "DD-PBE0": 0.029, "r²SCAN": 0.035, "PBEsol": 0.041}, "spin_in_its_sphere_in_HSE06": {"p": 0.017}, "isotropic_a_MHz": {"HSE06": -1.65, "DD-PBE0": -1.65, "r²SCAN": -3.11, "PBEsol": -1.15}, "core's_part_of_a_in_HSE06_MHz": 1.51, "axial_b_MHz": {"HSE06": -3.75, "DD-PBE0": -3.68, "r²SCAN": -3.84, "PBEsol": -3.88}, "principal_values_in_HSE06_MHz": [-9.15, 2.98, 1.23], "axis_of_b_in_HSE06": "0.89 -0.10 -0.45", "quadrupole_coupling_eQVzz/h_MHz": {"HSE06": 3.54, "DD-PBE0": 3.56, "r²SCAN": 3.38, "PBEsol": 3.32}, "η_in_HSE06": 0.82}, {"nucleus": "²⁷Al", "count": 1, "place_Å": "0.00 2.82 -0.42", "from_the_nearest_atom_with_the_most_spin_Å": 2.85, "neighbours": "6 O at 1.83 to 2.02 Å", "spin_on_each_atom": {"HSE06": 0.003, "DD-PBE0": 0.003, "r²SCAN": 0.003, "PBEsol": 0.005}, "spin_in_its_sphere_in_HSE06": {"s": 0.002, "p": 0.001}, "isotropic_a_MHz": {"HSE06": 7.17, "DD-PBE0": 6.71, "r²SCAN": 7.67, "PBEsol": 9.58}, "axial_b_MHz": {"HSE06": 0.97, "DD-PBE0": 0.95, "r²SCAN": 0.96, "PBEsol": 1.03}, "principal_values_in_HSE06_MHz": [9.11, 6.28, 6.13], "axis_of_b_in_HSE06": "-0.01 0.99 -0.13", "quadrupole_coupling_eQVzz/h_MHz": {"HSE06": -2.73, "DD-PBE0": -2.75, "r²SCAN": -2.61, "PBEsol": -2.63}, "η_in_HSE06": 0.21}, {"nucleus": "²⁷Al", "count": 1, "place_Å": "2.45 -1.40 -0.41", "from_the_nearest_atom_with_the_most_spin_Å": 2.85, "neighbours": "6 O at 1.83 to 2.00 Å", "spin_on_each_atom": {"HSE06": 0.001, "DD-PBE0": 0.001, "r²SCAN": 0.002, "PBEsol": 0.003}, "spin_in_its_sphere_in_HSE06": {"s": 0.001}, "isotropic_a_MHz": {"HSE06": 4.57, "DD-PBE0": 4.24, "r²SCAN": 4.95, "PBEsol": 6.04}, "axial_b_MHz": {"HSE06": 0.92, "DD-PBE0": 0.92, "r²SCAN": 0.92, "PBEsol": 0.94}, "principal_values_in_HSE06_MHz": [6.42, 3.69, 3.61], "axis_of_b_in_HSE06": "0.85 -0.51 -0.13", "quadrupole_coupling_eQVzz/h_MHz": {"HSE06": -2.4, "DD-PBE0": -2.43, "r²SCAN": -2.28, "PBEsol": -2.28}, "η_in_HSE06": 0.26}], "agreement_between_methods": {"about": "Each is against HSE06. The overlap is 1 − Σ|s − s′|/Σ(|s| + |s′|) over all atoms, and is 1 where their spins are the same. The counts and the mean are over the shells above that have a principal value of 5 MHz or more in HSE06, and the mean is of the changes' sizes, in the principal value whose axis lies nearest to that of HSE06's largest.", "DD-PBE0": {"overlap_of_the_atoms'_spins": 0.98, "shells_with_the_same_sign_of_a": "8 of 8", "same_strongest_shell": true, "mean_change_in_the_largest_principal_value_percent": 3}, "r²SCAN": {"overlap_of_the_atoms'_spins": 0.97, "shells_with_the_same_sign_of_a": "8 of 8", "same_strongest_shell": true, "mean_change_in_the_largest_principal_value_percent": 18}, "PBEsol": {"overlap_of_the_atoms'_spins": 0.92, "shells_with_the_same_sign_of_a": "8 of 8", "same_strongest_shell": true, "mean_change_in_the_largest_principal_value_percent": 12}}, "host_crystal": {"space_group": "R-3c", "primitive_cell_Å": ["-4.7596 0.0000 0.0000", "2.3798 -4.1219 0.0000", "-2.3798 1.3740 4.3321"], "supercell_matrix": [[-2, -3, -1], [0, 2, -1], [3, 0, -1]], "nearest_image_Å": 12.7}, "run_times": ["a rough start in PBEsol or PBEsol+U, an HSE06 relaxation, and the couplings in HSE06 and then in the three other methods, in VASP (190 atoms): 7,012 s on 16 vCPUs (Intel Xeon)."]}